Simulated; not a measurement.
{"title": "CH₃F breaking its C–F bond, on bare Ge(100), with buckled dimers (p(2×2))", "sort": "an etchant's dissociation", "process": "chemical etching, by neutral molecules or atoms in a vacuum, with no ions, light or solvent", "equation": "the surface + CH₃F(g) → CH₃ (on 1 Ge) + F (on 1 Ge)", "notation": "A star marks an atom that is bound to the rest of the solid, a dot a dangling bond, and (g) one molecule or atom in the gas.", "surface": "bare Ge(100), with buckled dimers (p(2×2)).", "molecules": ["CH₃F, fluoromethane"], "series": [{"series": "A molecule breaks one of its bonds on a bare surface (the surface: bare Ge(100), with buckled dimers (p(2×2)))", "what_changes": "the etchant", "here": "CH₃F"}, {"series": "A molecule breaks one of its bonds on a bare surface (the etchant: CH₃F)", "what_changes": "the surface and its site", "here": "bare Ge(100), with buckled dimers (p(2×2))"}], "method": {"slab": "The slab was cut from the bulk crystal, with 7 atomic layers and an H-capped back. The lowest 2 layers and their H are held. For this record DFT relaxed all but the 32 held atoms of the slab's 72 (Ge₅₆H₁₆), in a periodic cell of 11.31 by 11.31 Å at 90° (1.28 nm²) that is 25 Å high.", "dft": "Plane-wave PAW DFT, with a cutoff of 570 eV (around which the plane waves fade out), a 2×2 mesh of k-points shifted from Γ by 0.5 and 0.5 of a step, Gaussian smearing of 0.01 eV and a dipole correction. Each gas is one molecule in a box, at the same cutoff. Structures were converged on r²SCAN+rVV10's own forces, to 0.03 eV/Å unless a doubt says otherwise, by our optimiser, in which a learned potential only chooses the next point. Each energy is then a single point with a search for lower electronic states, magnetic ones included. The values in HSE06-D3(BJ), rev-vdW-DF2 and RPBE are such single points on r²SCAN+rVV10's structures, and not those methods' own minima or saddles. RPBE has no dispersion term, so can put a state that dispersion binds, as it does a large adsorbed molecule, far too high.", "search": "Paths were searched with the potential PET-MAD (PET-MAD-S 1.6, learned from r²SCAN without spin), with D3(BJ) added. From 8 choices of reacting atoms it relaxed 112 poses with the bonds half made, tried to climb from 16 of them to saddles, and drove the bonds from 10 other starts, and found 17 paths, repeats included. The choices were of these sorts: with only F drawn to Ge; with F drawn to Ge and C to Ge. 3 of the lowest paths were then tried in DFT. The record gives one that runs downhill from the gas if there is one, and otherwise the lowest, preferring those without side reactions. Each saddle has a negative curvature in DFT, and was followed down on both sides. A lower path, or another reaction altogether, may exist. Any barrier between the gas and the path's start wasn't searched for in DFT. Beside those counts, a second search from 40 new starts, with another learned potential, offered DFT no further path. The lowest product was sought from poses of the whole gas, and then by 378 relaxations in another learned potential, with the fragments set down at random sites or as in like cases' products. DFT relaxed 4 of the forms that those searches gave. The times that are listed leave out those searches' runs on the potentials.", "zero_point_terms": "They are harmonic, from the vibrations of 12 atoms at and around the reacting bonds, with all the others held.", "warnings": "The optimiser's points go through the program's interface for dynamics, which can warn of a trajectory's energy whenever the search jumps to an unrelated structure. A real change of electronic state at a given structure shows against its single point, and is then listed as a doubt."}, "known_errors": ["This sort of step hasn't been checked against measurements. Where 17 saddles from the same search were set against experiments, mostly for small molecules on silicon and metals, r²SCAN+rVV10's energy from the gas was off by 0.38 eV on average (70% of their mean size), and too low in 16.", "In a random 44 steps with a whole barrier, a harder search from another seed moved that by a mean 0.04 eV (3%), and lowered no highest saddle by over 0.05 eV, but in two it found only a barrier 0.3 or 0.5 eV (5 or 48%) higher. Of eight with a partial or stray path, it lowered one by 1.05 eV (75% of those barriers' mean). Of 11 with no barrier, it gave a saddle in one. ", "Energies are electronic ones, extrapolated to no smearing, with no zero-point, thermal or entropy terms and no spin–orbit coupling. They hold for this slab and coverage, and the slab's size wasn't varied for this case.", "The usual search tries only some starts, at nearby pairs of sites, so for a dissociation it can miss a much easier route, such as an attack from another side or by a farther atom."], "doubts": ["The p(2×2) buckling stands in for the real face's closely related c(4×2)."], "reacting_bonds": {"mechanism_searched": "One C–F bond parts. The halves were drawn towards open atoms of the surface, but are free to end anywhere, or to part further.", "site_and_mechanism": "with F drawn to Ge and C to Ge", "bonds_to_break": ["F77–C73"], "pairs_that_the_search_drew_together": ["Ge50–F77", "Ge53–C73"]}, "outcome": "One saddle was found on the path. The lowest product found with no other bond of the gas parted is another form of CH₃ (on 1 Ge) + F (on 1 Ge).", "values": [{"quantity": "barrier", "definition": "The energy of the saddle less that of the path's start.", "eV": {"r²SCAN+rVV10": 0.49, "HSE06-D3(BJ)": 0.68, "rev-vdW-DF2": 0.5, "RPBE": 0.62}, "agreement": "The slab's 3 methods with dispersion span 0.19 eV, or 39% of r²SCAN+rVV10's value.", "zero_point_term_to_add_eV": {"r²SCAN+rVV10": -0.06}}, {"quantity": "saddle's energy from the gas", "definition": "The energy of the saddle less that of the reactants apart. It's negative where the saddle lies below the gas's level.", "eV": {"r²SCAN+rVV10": 0.06, "HSE06-D3(BJ)": 0.33, "rev-vdW-DF2": 0.19, "RPBE": 0.74}, "agreement": "The slab's 3 methods with dispersion agree on the sign, and span 0.27 eV. RPBE, without dispersion, has the same sign as r²SCAN+rVV10.", "zero_point_term_to_add_eV": {"r²SCAN+rVV10": -0.02}}, {"quantity": "reverse barrier", "definition": "The energy of the saddle less that of the path's end.", "eV": {"r²SCAN+rVV10": 2.38, "HSE06-D3(BJ)": 2.47, "rev-vdW-DF2": 2.11, "RPBE": 2.35}, "agreement": "The slab's 3 methods with dispersion span 0.36 eV, or 15% of r²SCAN+rVV10's value.", "zero_point_term_to_add_eV": {"r²SCAN+rVV10": -0.01}}, {"quantity": "largest rise", "definition": "Each method's own largest rise from one state to a later one, between the reactants and the products, among the states that it calculated. In r²SCAN+rVV10 it's from the path's start to the saddle.", "eV": {"r²SCAN+rVV10": 0.49, "HSE06-D3(BJ)": 0.68, "rev-vdW-DF2": 0.5, "RPBE": 0.74}, "agreement": "The slab's 3 methods with dispersion span 0.19 eV, or 39% of r²SCAN+rVV10's value.", "zero_point_term_to_add_eV": {"r²SCAN+rVV10": -0.06}}, {"quantity": "adsorption energy", "definition": "The energy of the path's start less that of the reactants apart. It's negative where the gas binds, before it reacts. Only places near the reacting sites were searched.", "eV": {"r²SCAN+rVV10": -0.42, "HSE06-D3(BJ)": -0.35, "rev-vdW-DF2": -0.31, "RPBE": 0.12}, "agreement": "The slab's 3 methods with dispersion agree on the sign, and span 0.11 eV, or 26% of r²SCAN+rVV10's value. RPBE, without dispersion, has the opposite sign to r²SCAN+rVV10.", "zero_point_term_to_add_eV": {"r²SCAN+rVV10": 0.04}}, {"quantity": "reaction energy", "definition": "The energy of the path's end less that of the reactants apart. It's negative where the step releases energy. The product is the minimum in which this path ends, and may not be the lowest.", "eV": {"r²SCAN+rVV10": -2.31, "HSE06-D3(BJ)": -2.14, "rev-vdW-DF2": -1.92, "RPBE": -1.61}, "agreement": "The slab's 3 methods with dispersion agree on the sign, and span 0.39 eV, or 17% of r²SCAN+rVV10's value. RPBE, without dispersion, has the same sign as r²SCAN+rVV10.", "zero_point_term_to_add_eV": {"r²SCAN+rVV10": -0.01}}, {"quantity": "reaction energy to the lowest product found", "definition": "The energy of the same bond's splitting, to the lowest product of a separate search over sites and conformers, which a learned potential proposed and DFT relaxed. No path to that product was calculated. This case's series take this value. In it C73 is bonded to H76, H74, H75 and Ge53; F77 is bonded to Ge50.", "eV": {"r²SCAN+rVV10": -2.54, "HSE06-D3(BJ)": -2.4, "rev-vdW-DF2": -2.1, "RPBE": -1.79}, "agreement": "The slab's 3 methods with dispersion agree on the sign, and span 0.44 eV, or 17% of r²SCAN+rVV10's value. RPBE, without dispersion, has the same sign as r²SCAN+rVV10."}], "rate_constants": {"about": "log₁₀ of rates in s⁻¹ over one saddle at one site, by harmonic transition-state theory. Each takes its method's energies, and r²SCAN+rVV10's quantum vibrations of the atoms that the zero-point terms cover, with those under 50 cm⁻¹ raised to that. The spread is that of the methods with dispersion. It isn't the whole error, since tunnelling, other paths, anharmonic motion and the other atoms' entropy are left out. None is given where a barrier is too low for the theory, or from a molecule that the method binds by under 3kT. They haven't been checked against measurements, and aren't rates of growth or etching.", "tables": [{"of": "From the gas over the saddle. It's for a free site and an ideal gas at 1 Torr, and holds while adsorbed molecules mostly desorb again. None is given where they would mostly fill the site.", "rates": [{"celsius": 25, "log10_per_second": {"r²SCAN+rVV10": 0.6, "HSE06-D3(BJ)": -3.9, "rev-vdW-DF2": -1.6, "RPBE": -10.8}, "spread_in_decades": 4.5}, {"celsius": 250, "log10_per_second": {"r²SCAN+rVV10": 1.2, "HSE06-D3(BJ)": -1.4, "rev-vdW-DF2": -0.1, "RPBE": -5.3}, "spread_in_decades": 2.6}, {"celsius": 600, "log10_per_second": {"r²SCAN+rVV10": 1.8, "HSE06-D3(BJ)": 0.2, "rev-vdW-DF2": 1.0, "RPBE": -2.2}, "spread_in_decades": 1.6}]}, {"of": "From the path's start over the saddle. The molecule can desorb instead, so this doesn't rank gases by how readily they react.", "rates": [{"celsius": 25, "log10_per_second": {"r²SCAN+rVV10": 4.5, "HSE06-D3(BJ)": 1.3, "rev-vdW-DF2": 4.3, "RPBE": null}, "spread_in_decades": 3.2}, {"celsius": 250, "log10_per_second": {"r²SCAN+rVV10": 7.7, "HSE06-D3(BJ)": 5.9, "rev-vdW-DF2": 7.6, "RPBE": null}, "spread_in_decades": 1.8}, {"celsius": 600, "log10_per_second": {"r²SCAN+rVV10": 9.5, "HSE06-D3(BJ)": 8.4, "rev-vdW-DF2": 9.4, "RPBE": null}, "spread_in_decades": 1.1}]}, {"of": "Backwards from the path's end over the saddle.", "rates": [{"celsius": 25, "log10_per_second": {"r²SCAN+rVV10": -27.5, "HSE06-D3(BJ)": -29.1, "rev-vdW-DF2": -23.0, "RPBE": -27.1}, "spread_in_decades": 6.1}, {"celsius": 250, "log10_per_second": {"r²SCAN+rVV10": -10.2, "HSE06-D3(BJ)": -11.1, "rev-vdW-DF2": -7.6, "RPBE": -9.9}, "spread_in_decades": 3.5}, {"celsius": 600, "log10_per_second": {"r²SCAN+rVV10": -0.9, "HSE06-D3(BJ)": -1.5, "rev-vdW-DF2": 0.6, "RPBE": -0.8}, "spread_in_decades": 2.1}]}]}, "states": {"about": "All of these are r²SCAN+rVV10's, unless a key names another method. An atom's number is its place in the cell, and a bonded neighbour is any atom within about 1.3 times the sum of the covalent radii, which at a saddle can be a mere contact. Energies count from the surface before the step, with any arriving gas far away. An imaginary wavenumber is from DFT's curvature along a direction that the optimiser's model gave, so its size is a lower limit. Stiff vibrations are the harmonic ones above 1300 cm⁻¹, of the atoms around the reacting bonds alone. Bader's charges are left out where their basins were doubtful, and on a slab with covalent bonds between like atoms, where their signs can mislead. Löwdin's are on another scale, and are too positive by the electrons that their orbitals miss, as their mean shows. A slab's gap and edges are those of the whole thin slab at its k-points, surface states and underside included, so they aren't the material's own. Those points omit Γ, so they can overstate even the slab's gap, and serve only to compare states. Where a molecule has no bound empty level, its LUMO is a state of its box. The dipole is the whole cell's, and is positive where its positive end is on top.", "in_order": [{"state": "the surface before the step", "is": "a minimum", "bonded_neighbours_Å": {"Ge50": "Ge47 2.53, Ge42 2.53, Ge53 2.53", "Ge53": "Ge46 2.44, Ge45 2.44, Ge50 2.53"}, "loewdin_charges_e": {"Ge50": -0.09, "Ge53": 0.2, "mean of all atoms": 0.03}, "gap_eV": {"r²SCAN+rVV10": 0.42, "HSE06-D3(BJ)": 0.76}, "band_edges_from_the_vacuum_eV": {"r²SCAN+rVV10": {"highest_filled": -5.0, "lowest_empty": -4.58}, "HSE06-D3(BJ)": {"highest_filled": -5.1, "lowest_empty": -4.34}}, "dipole_e_Å": -0.15}, {"state": "the arriving gas", "is": "a molecule of CH₃F", "lengths_Å": {"F77–C73": 1.39}, "stiff_vibrations_per_cm": [1481, 1491, 1491, 3025, 3110, 3112], "bonded_neighbours_Å": {"C73": "H75 1.09, H76 1.09, H74 1.09, F77 1.39", "F77": "C73 1.39"}, "loewdin_charges_e": {"C73": -0.08, "F77": -0.31, "mean of all atoms": 0.05}, "homo_lumo_gap_eV": {"r²SCAN+rVV10": 8.36, "HSE06-D3(BJ)": 9.09}}, {"state": "the path's start", "is": "a minimum", "energy_eV": -0.42, "lengths_Å": {"F77–C73": 1.42, "Ge50–F77": 3.64, "Ge53–C73": 3.21}, "stiff_vibrations_per_cm": [1448, 1469, 1471, 3050, 3144, 3165], "bonded_neighbours_Å": {"Ge50": "Ge42 2.53, Ge47 2.53, Ge53 2.54", "Ge53": "F77 2.35, Ge46 2.46, Ge45 2.46, Ge50 2.54", "C73": "H76 1.09, H75 1.09, H74 1.09, F77 1.42", "F77": "C73 1.42, Ge53 2.35"}, "loewdin_charges_e": {"Ge50": -0.09, "Ge53": 0.28, "C73": -0.1, "F77": -0.26, "mean of all atoms": 0.03}, "gap_eV": {"r²SCAN+rVV10": 0.48, "HSE06-D3(BJ)": 0.83}, "dipole_e_Å": 0.04, "other_bonds_since_the_reactants": "Ge53–F77 formed"}, {"state": "the saddle", "is": "a saddle", "energy_eV": 0.06, "lengths_Å": {"F77–C73": 1.79, "Ge50–F77": 3.72, "Ge53–C73": 3.2}, "imaginary_wavenumber_per_cm": 508, "stiff_vibrations_per_cm": [1385, 1399, 3105, 3288, 3311], "bonded_neighbours_Å": {"Ge50": "Ge42 2.54, Ge47 2.54, Ge53 2.59", "Ge53": "F77 1.97, Ge45 2.46, Ge46 2.47, Ge50 2.59", "C73": "H76 1.08, H75 1.08, H74 1.08, F77 1.79", "F77": "C73 1.79, Ge53 1.97"}, "loewdin_charges_e": {"Ge50": -0.09, "Ge53": 0.39, "C73": -0.22, "F77": -0.37, "mean of all atoms": 0.03}, "gap_eV": {"r²SCAN+rVV10": 0.49, "HSE06-D3(BJ)": 0.84}, "dipole_e_Å": -0.01}, {"state": "the path's end", "is": "a minimum", "energy_eV": -2.31, "lengths_Å": {"F77–C73": 4.17, "Ge50–F77": 3.54, "Ge53–C73": 5.34}, "stiff_vibrations_per_cm": [1447, 1451, 3031, 3127, 3135], "bonded_neighbours_Å": {"Ge50": "Ge42 2.52, Ge47 2.52, Ge53 2.59", "Ge53": "F77 1.78, Ge46 2.47, Ge45 2.47, Ge50 2.59", "C73": "H76 1.09, H75 1.09, H74 1.09, Ge56 1.96", "F77": "Ge53 1.78"}, "loewdin_charges_e": {"Ge50": -0.1, "Ge53": 0.54, "C73": -0.67, "F77": -0.5, "mean of all atoms": 0.03}, "gap_eV": {"r²SCAN+rVV10": 0.43, "HSE06-D3(BJ)": 0.78}, "dipole_e_Å": -0.21, "other_bonds_since_the_reactants": "Ge53–F77 and Ge56–C73 formed"}]}, "structures": {"about": "Positions in Å of the reacting groups and the atoms that hold them, with the vacuum along +z. The minima and saddles are r²SCAN+rVV10's. The slab is periodic in its plane, so two bonded atoms may be printed a cell apart.", "the path's start": "Ge42 7.23 7.10 14.06; Ge45 9.74 4.22 14.05; Ge46 12.75 7.23 14.04; Ge47 9.87 9.74 14.05; Ge50 8.92 8.06 15.69; Ge53 10.63 6.35 14.91; Ge56 14.62 2.35 15.65; C73 12.28 4.64 17.08; H74 13.08 4.92 16.40; H75 11.78 3.73 16.75; H76 12.63 4.56 18.10; F77 11.32 5.69 17.06", "the saddle": "Ge42 7.27 7.11 14.09; Ge45 9.75 4.24 14.03; Ge46 12.73 7.22 14.03; Ge47 9.87 9.71 14.09; Ge50 8.95 8.02 15.75; Ge53 10.72 6.25 15.08; Ge56 14.56 2.42 15.53; C73 12.73 4.22 16.51; H74 12.86 4.39 15.46; H75 12.12 3.39 16.84; H76 13.45 4.64 17.20; F77 11.49 5.48 16.73", "the path's end": "Ge42 7.27 7.12 14.08; Ge45 9.77 4.27 14.08; Ge46 12.70 7.20 14.08; Ge47 9.85 9.70 14.08; Ge50 8.93 8.04 15.74; Ge53 10.73 6.24 15.22; Ge56 14.66 2.31 15.25; C73 14.26 2.71 17.13; H74 13.51 3.50 17.16; H75 13.86 1.82 17.62; H76 15.16 3.04 17.64; F77 11.32 5.65 16.79"}, "run_times": ["search for the step's paths with the learned potential PET-MAD and D3(BJ) (77 atoms): 2,538 s on 16 vCPUs (AMD EPYC).", "starts for a second search with the learned potential PET-MAD and D3(BJ) (77 atoms): 214 s on 8 vCPUs (AMD EPYC).", "searches for saddles and their ends with a learned potential, and not DFT (77 atoms): 238 s on one shared H100.", "r²SCAN+rVV10 relaxation, with the learned potential PET-MAD choosing the steps, 8 runs (72 to 77 atoms): 51 to 221 s each on 16 vCPUs (AMD EPYC, AMD EPYC 9755, Intel Xeon, Intel Xeon 6975P-C).", "r²SCAN+rVV10 single point, with a search for lower electronic states, 11 runs (72 to 77 atoms): 165 to 474 s each on 16 vCPUs (AMD EPYC, AMD EPYC 9755, Intel Xeon, Intel Xeon 6975P-C).", "r²SCAN+rVV10 relaxation of a molecule in the DFT code, with the learned potential PET-MAD choosing the steps (5 atoms): 12 s on 8 vCPUs (AMD EPYC).", "r²SCAN+rVV10 single point of a molecule in the DFT code, with a search for lower electronic states (5 atoms): 22 s on 8 vCPUs (AMD EPYC).", "r²SCAN+rVV10 search for saddles and their ends in the DFT code, with the learned potential PET-MAD choosing the steps (77 atoms): 1,500 s on 16 vCPUs (AMD EPYC).", "rev-vdW-DF2 single point, with a search for lower electronic states, 2 runs (72 to 77 atoms): 205 to 213 s each on 16 vCPUs (Intel Xeon, Intel Xeon 6975P-C).", "RPBE single point, with a search for lower electronic states, 2 runs (72 to 77 atoms): 93 to 352 s each on 16 vCPUs (AMD EPYC, Intel Xeon Platinum 8375C).", "HSE06-D3(BJ) single point, with a search for lower electronic states (77 atoms): 27 s on one H100.", "rev-vdW-DF2 single point of a molecule in the DFT code, with a search for lower electronic states (5 atoms): 15 s on 8 vCPUs (AMD EPYC).", "RPBE single point of a molecule in the DFT code, with a search for lower electronic states (5 atoms): 9 s on 8 vCPUs (AMD EPYC).", "HSE06-D3(BJ) single point of a molecule in the DFT code, with a search for lower electronic states (5 atoms): 16 s on 8 vCPUs (AMD EPYC).", "HSE06-D3(BJ) single point, with a search for lower electronic states (72 atoms): 21 s on one H200.", "rev-vdW-DF2 single points on 3 structures in the DFT code, with a search for lower electronic states (77 atoms): 477 s on 16 vCPUs (AMD EPYC).", "RPBE single points on 3 structures in the DFT code, with a search for lower electronic states (77 atoms): 607 s on 16 vCPUs (AMD EPYC).", "HSE06-D3(BJ) single points on 3 structures in the DFT code, with a search for lower electronic states (77 atoms): 66 s on one H200.", "r²SCAN+rVV10 force constants by finite differences in the DFT code, 4 runs (72 to 77 atoms): 1,000 to 2,244 s each on 16 vCPUs (AMD EPYC 9755).", "r²SCAN+rVV10 force constants by finite differences in the DFT code (5 atoms): 70 s on 8 vCPUs (AMD EPYC)."]}